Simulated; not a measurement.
{"formula": "LiCeSn2Br8", "space_group": "P2/m", "property": "orbital make-up of the electronic states", "method": {"name": "r²SCAN+U (U = 1 eV on Ce), with Löwdin's projections of the states", "program": "dft", "known_error": "We haven't tested it with a U on an f shell, and without a U another choice of orbitals often changes a share by 10 to 60% of itself, and typically moves a centre by 0.1 eV, or by 0.3 for an early metal's d and 0.7 for a metal's p."}, "notes": ["The DFT code projects the states on free atoms' orbitals, made orthogonal by Löwdin's method, and our own script averages over energy, so counts and shares are approximate.", "A shell's centre is the mean energy of the middle 80% of its filled states, over all its element's atoms, and its marks are the means around their 10% and 90% points. Its count includes its share of the bonds, so a formally empty shell has one too.", "Energies are from the valence-band top, and states are counted down to −12 eV, or −17 for Ce 5d, Sn 5s, Sn 5p and Br 4p. A shell may have gaps between its marks, so its centre is a mean and needn't be a level. Weight in a distant band can pull a mark far out, and the centre too.", "The U lowers the filled states of the shell that it acts on and raises the empty ones, so these figures depend on its size.", "The shares of the highest filled and the lowest empty state are means over any states that are degenerate with them. Those within 0.3 eV can differ, since a flatter band nearby can outweigh that state.", "The rest of the states lies in shells that aren't named, such as most elements' outer s, or in no orbital, as between the atoms. Most metals' empty p shells aren't projected on, so their neighbours' counts and shares take in part of that weight.", "The d shell of Ce is wide enough to take in part of the neighbours' states, so its weight in the filled states can be too high.", "These states are calculated without spin–orbit coupling, which would split Br 4p, Ce 4f and Sn 5p.", "The remaining notes are on the crystal's structure and ground state.", "In our tests on UO₂, CeO₂ and CeF₃, the gap in r²SCAN+U was about 1 to 3 eV too narrow (against the measured gaps in Chen and Kaltsoyannis, J. Phys. Chem. C 126, 11426, 2022; Lukens et al., Chemical Science, 2023; and Itoh et al., Journal of Luminescence, 2009).", "r²SCAN+U can choose the wrong magnetic order, or give one to a crystal that really has none."], "caution": "The crystal's structure or ground state is in some doubt; see the notes after the results.", "structure": {"cell": {"a": 6.733, "b": 8.53, "c": 7.152, "beta": 92.26}, "sites": [["Li", "1a", 0, 0, 0], ["Ce", "1b", 0, 0.5, 0], ["Sn", "2l", 0.5, 0.2374, 0.5], ["Br", "2m", 0.2624, 0, 0.6574], ["Br", "2n", 0.2381, 0.5, 0.6699], ["Br", "4o", 0.234, 0.2346, 0.1519]], "relaxed_in": "r²SCAN+U (U = 1 eV on Ce)", "starting_structure": "a calculated one from the Alexandria database"}, "values": {"filled_shells": {"Ce 5d": {"electrons_per_atom": 1.6, "centre_eV": null, "lower_mark_eV": null, "upper_mark_eV": -1.6}, "Ce 4f": {"electrons_per_atom": 1.2, "centre_eV": -0.11, "lower_mark_eV": -1.6, "upper_mark_eV": 0.0}, "Sn 5s": {"electrons_per_atom": 2.0, "centre_eV": -5.03, "lower_mark_eV": -7.1, "upper_mark_eV": -0.4}, "Sn 5p": {"electrons_per_atom": 1.4, "centre_eV": null, "lower_mark_eV": null, "upper_mark_eV": -2.3}, "Br 4p": {"electrons_per_atom": 5.4, "centre_eV": -2.28, "lower_mark_eV": -3.6, "upper_mark_eV": -1.2}}, "shares_within_0.3_eV_of_the_valence_band_top_percent": {"Ce 4f": 68, "Br 4p": 22, "Sn 5s": 9}, "shares_within_0.3_eV_of_the_conduction_band_bottom_percent": {"Ce 4f": 95, "Br 4p": 3, "Sn 5p": 1, "the rest": 1}, "shares_of_the_highest_filled_state_percent": {"Ce 4f": 99, "Br 4p": 1}, "shares_of_the_lowest_empty_state_percent": {"Ce 4f": 97, "Br 4p": 2, "Sn 5p": 1, "the rest": 1}, "other_spins_edge_below_the_valence_band_top_eV": 0.08, "other_spins_edge_above_the_conduction_band_bottom_eV": 0.81, "top_and_bottom_have_opposite_spins": false}, "ground_state": {"method": "r²SCAN+U", "program": "dft", "energy_above_hull_meV_per_atom": 46, "magnetic_order": "ferromagnetic", "kind_of_order_is_decided_in_this_method": false}, "notes_on_the_results": {"notes": ["Part of Ce 5d lies far down, among the s bands, which pull its lower mark down to −14.0 eV, and can pull its centre too, which comes out at −3.83 eV, so neither is given as a value.", "Part of Sn 5p lies far down, among the s bands, which pull its lower mark down to −14.1 eV, and can pull its centre too, which comes out at −4.27 eV, so neither is given as a value.", "The remaining notes are on the crystal's structure and ground state.", "The magnetic order is undecided, since the lowest states are too close to rank with confidence.", "The electrons with a U may settle in several states, and this is the lowest that a search found in this cell."]}, "run_times": {"this_property": ["r²SCAN+U single point with density of states (12 atoms, 48 k-points, 504-point k-mesh for the density of states, spin-polarised): 94 s on 16 vCPUs (Intel Xeon)."]}}